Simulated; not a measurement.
{"formula": "Sr3Mn2WO9", "space_group": "P-3m1", "property": "magnetic ground state among collinear orders", "method": {"name": "r²SCAN", "program": "dft", "known_error": "On oxides and halides that come out as metals without a U in our tests, it told rightly whether a magnet has a net moment or is an antiferromagnet in 25 of 44, and gave moments to 32 of 38 that have no magnetic order."}, "notes": ["The moments are spins alone, and a site's is that within a sphere whose radius is about 0.4 of its atom's shortest bond.", "The values with spin–orbit coupling rest on a further run, with no atom moved and the spins started along c. All the others leave it out.", "The polarisation is averaged over about 0.1 eV.", "Without a U, r²SCAN can turn an insulating oxide or halide with moments into a metal.", "r²SCAN can give a metal moments that are too large, or that the real one lacks, and can choose the wrong order."], "caution": "Some of these results are doubtful; see the notes after them.", "structure": {"cell": {"a": 5.55, "c": 6.84}, "sites": [["Sr", "1a", 0, 0, 0], ["Sr", "2d", "1/3", "2/3", 0.3144], ["Mn", "2d", "1/3", "2/3", 0.8428], ["W", "1b", 0, 0, 0.5], ["O", "3e", 0.5, 0, 0], ["O", "6i", 0.1625, 0.8375, 0.6613]], "relaxed_in": "r²SCAN", "starting_structure": "a calculated one from the Alexandria database"}, "values": {"magnetic_order": "ferromagnetic", "kind_of_order_is_decided_in_this_method": false, "net_moment_μB_per_formula_unit": 8.0, "magnetisation_T": 0.51, "site_moments_μB": {"Mn": 3.34, "W": 0.04}, "spin_polarisation_at_fermi_level_percent": 100, "whole_band_gap_of_the_insulating_spin_eV": 2.46, "with_spin_orbit": {"sizes_of_spin_moments_μB": {"Mn": 3.34}, "net_spin_moment_μB_per_formula_unit": 7.99}, "without_it_on_the_same_k_points": {"sizes_of_spin_moments_μB": {"Mn": 3.34}, "net_spin_moment_μB_per_formula_unit": 8.0}, "list_of_orders": [{"order": "parallel spins", "energy_meV_per_magnetic_atom": 0}, {"order": "spins opposed in none of the Mn–Mn pairs at 3.86 Å and all at 5.68 Å", "energy_meV_per_magnetic_atom": 4.1}, {"order": "spins opposed in 1/6 of the Mn–Mn pairs at 3.86 Å and 1/3 at 5.68 Å", "energy_meV_per_magnetic_atom": 55}, {"order": "spins opposed in 1/3 of the Mn–Mn pairs at 3.86 Å and 2/3 at 5.68 Å", "energy_meV_per_magnetic_atom": 73}, {"order": "spins opposed in all of the Mn–Mn pairs at 3.86 Å and none at 5.68 Å", "energy_meV_per_magnetic_atom": 453}]}, "ground_state": {"method": "r²SCAN", "program": "dft", "energy_above_hull_meV_per_atom": 0}, "notes_on_the_results": {"notes": ["By their coarse meshes of k-points, the list's energies can be several meV off.", "The magnetic order is undecided, since the lowest states are too close to rank with confidence. One of them has opposed spins and no net moment, and the values are for another. The pairs that O bridges at over 140° are Mn–O–Mn at 3.86 Å (180°).", "This is the lowest state found from nine collinear starts. The list's distances and energies, per Mn, are from rougher runs with fewer k-points, on the structure relaxed from parallel spins. With the full k-points, and relaxed only where that promised a gain, the best other state lies 3.7 meV per Mn higher. The list leaves out further states, from +82 up.", "The Mn ions lie on a symmetry axis and, by a rough count from the net moment, may have their d level partly filled, and no run started from a Jahn–Teller distortion that alternates from ion to ion. So r²SCAN could have missed a gap that needs such a distortion, or an order of the orbitals or charges.", "It is a half-metal, with its gap in the minority spin."]}}